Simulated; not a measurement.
{"formula": "LiInSe2", "space_group": "Pna2_1", "property": "point defect", "of": {"defect": "Li vacancy"}, "method": {"name": "r²SCAN+rVV10 supercell at one k-point, searched from several starting structures in PBEsol, corrected for its size, and set against HSE06's band edges", "program": "VASP 6.6.1, with our DFT code for the band edges and the permittivity, and pydefect 0.10.1 for the correction"}, "notes": ["Charges from +3 to −1 were calculated, in a supercell of 48 atoms whose images lie 9.9 Å apart. There, at one mean-value k-point, away from Γ, VASP relaxed 17 defect structures with PBEsol, and then, with r²SCAN+rVV10, the best at each charge that the defect held. A relaxation stops, often at its first step in the second functional, once it is predicted to gain under 4 meV more in the first or 8 meV in the second, and that gain is counted. One that runs out of steps may have up to 50 meV left. The size correction (after Kumagai and Oba) uses a static permittivity of 7.5 to 8.4 by axis.", "The remaining notes are on the crystal's structure and ground state.", "The gap in r²SCAN+rVV10 is typically 20 to 30% too narrow, by our tests."], "caution": "Some of these results are doubtful; see the notes after them.", "values": {"stable_charges": null, "transition_levels": null, "formation_energy_with_fermi_level_at_valence_band_top_eV": null, "formation_energy_with_fermi_level_in_mid_gap_eV": null}, "structure": {"cell": {"a": 7.22, "b": 8.419, "c": 6.824}, "sites": [["Li", "4a", 0.0872, 0.1233, 0], ["In", "4a", 0.0802, 0.6257, 0.0019], ["Se", "4a", 0.0811, 0.6307, 0.3823], ["Se", "4a", 0.0824, 0.121, 0.3722]], "relaxed_in": "r²SCAN+rVV10", "starting_structure": "a calculated one from the Materials Project"}, "ground_state": {"method": "r²SCAN+rVV10", "program": "our DFT code", "energy_above_hull_meV_per_atom": 0, "magnetic_order": "none"}, "notes_on_the_results": {"notes": ["The band edges are HSE06's, by our DFT code, 2.7 eV apart. Aligned by the mean electrostatic potential, HSE06's valence-band top lies 0.29 eV below r²SCAN+rVV10's, and its conduction-band bottom 0.19 eV above r²SCAN+rVV10's, whose gap is 2.17 eV with the supercell's settings. Unless it is said below, a deep level stays put while those edges move, so its depth changes by that edge's shift.", "The defect's levels aren't settled, since at a charge of +3 and +2 the whole cell rearranged. Started from the same rearrangement, the perfect supercell gains nothing that matters in PBEsol, so the rearrangement is the defect's own, and reaches too far for this cell.", "The study goes on without counting those runs of the defect, so none of the numbers below is settled. That leaves no calculated state at a charge of +2, though one there may be stable. It may lie far lower, so any formation energy below may be far too high, and any charge beyond those that were calculated is a guess. As the Fermi level rises through the gap, the defect's charge goes from 0 to −1. (0/−1) lies 0.80 eV above the valence-band top and 1.86 eV below the conduction-band bottom: its hole traps itself on a single Se (one with 2 In and 1 Li neighbours). That comes from the closed shell's own orbital, counted from the band edge, which avoids the self-interaction that spreads such a carrier. This level moves with that edge, so HSE06's shift is no part of its depth. A missing state could only deepen the acceptor level.", "At a charge of −1, its 4 nearest Se (at first 2.54 Å away) move about 0.15 Å inwards. At a charge of 0 the defect has the trapped hole. 62% of its orbital is on one Se, with 8% on another Se nearby. The first Se's bond to Li, of 2.54 Å, lengthens by 0.10 Å, and its 2 bonds to In, of 2.56 Å, lengthen by 0.10 Å. The Se moves 0.25 Å relative to those neighbours.", "Formation energy, not settled: 0.51 eV with the Fermi level in mid-gap (1.04 eV at the valence-band top and −0.82 eV at the conduction-band bottom), under the conditions of growth that favour the defect most, with a chemical potential, counted from the element at 0 K, of −2.40 eV for Li, in equilibrium with elemental Se and solid LiIn₅Se₈ from Alexandria. Under the conditions that favour it least, it costs 0.93 eV more. Where the energy is below zero, the defect would form until it had moved the Fermi level.", "At a charge of 0 the defect can capture an electron from the conduction-band bottom, which frees 1.86 eV. Its luminescence isn't settled, since its levels aren't, so these numbers are only for information. The atoms then move, by 4.4 amu^½ Å in mass-weighted distance, and give 0.39 eV to phonons, so the emission peaks at 1.47 eV. Of that relaxation, 0.11 eV is the correction for the cell's size, mostly for the ions' polarisation beyond it. The motion and its forces are only those within the cell. By the forces that set off that motion, the phonons' mean energy is 23 meV, and so the Huang–Rhys factor is 17. That makes the band 0.22 eV wide at half its height in the cold, and 0.34 eV at 300 K. The two states' parabolas cross 1.4 eV up, which is the classical barrier to capture without light. Any error in HSE06's gap passes into these energies.", "At a charge of +3 and +2 at least one starting structure didn't settle, or rearranged the whole cell, and is left out.", "These further numbers aren't settled. States at a charge of +3 and +2 aren't counted, since the whole cell rearranged. If they are counted, then by r²SCAN+rVV10's own states, at +3, +2, +1, 0 and −1, without the trapped one, the uncounted state at a charge of +3 misses being stable by 0.24 eV, and the uncounted state at a charge of +2 misses being stable by 0.04 eV.", "Another form of this crystal is 1 meV per atom lower, so this one may be unstable to a distortion that this supercell can't hold."], "on_the_method": {"known_error": "This sort of defect wasn't checked systematically, but donors' levels deeper than 0.1 eV were 0.4 eV from measured ones on average, and anion vacancies' 0.6 eV; formation energies were 0.5 eV off for Schottky and Frenkel pairs, nearly all in halides, and a like calculation of neutral oxygen vacancies was 0.8 eV off."}}, "run_times": {"this_property": ["Our DFT code, r²SCAN single point, 2 runs (16 atoms): 13 s (24 k-points) and 29 s (96 k-points) on 4 vCPUs (Intel Xeon 6975P-C).", "Our DFT code, r²SCAN single point with band energies, 3 runs (16 atoms): from 15 s (24 k-points, bands at 4 k-points) to 53 s (54 k-points, bands at 4 k-points) on 4 vCPUs (Intel Xeon), summing to 2.0 min.", "Our DFT code, HSE06 single point (16 atoms, 36 k-points): 1.8 min on 16 vCPUs (AMD EPYC).", "Our DFT code, r²SCAN DFPT Γ-point phonons, permittivity and Born charges with their ground state (16 atoms, 36 k-points, further k-points of its own for the field's response): 73 s on 16 vCPUs (AMD EPYC).", "pydefect, finite-size charge corrections, 26 runs: 2 to 3 s each on 4 vCPUs, summing to 59 s.", "Its runs, timed or not, include those on the perfect crystal, and any on an element, but not those behind its hull of competing phases."]}}